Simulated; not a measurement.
{"formula": "PrNHCl", "space_group": "P6_3mc", "property": "relaxed structure and formation energy", "method": {"name": "r²SCAN", "program": "our DFT code", "known_error": "On compounds of trivalent lanthanides with 4f in the core in our tests, it missed measured volumes by 1.5% and five formation enthalpies by 0.1 eV per atom on average. Its competing phases and elements may have used any of our builds. Put on one zero, their energies agreed within 0.13 meV per atom in nine of ten, but about one magnetic run in fifty ended in another state."}, "notes": ["A learned potential took the relaxation's first steps, and DFT finished it. No distortion of lower symmetry was looked for, except any that an order of spins or orbitals brings, so the crystal may be unstable against one.", "The hull is built from a list of measured and predicted phases of these elements, in the same method. Most of those were relaxed by a learned potential and then loosely by DFT, which in a few left the potential's cell as it was.", "The formation energy leaves out zero-point energy, which matters with so much hydrogen, and in our tests those of compounds rich in N–H bonds lay 0.06 to 0.19 eV per atom below their measured enthalpies.", "Our list of phases has no other structure of this formula, so none was compared.", "Pr is calculated as trivalent, with its 4f electrons held in the core, so their moment and levels are left out. Its PAW file is pslibrary's, regenerated with an added f projector that was set by agreement with VASP.", "Holding 4f in the core leaves false steps in formation energy from one lanthanide to the next. The energy above the hull mostly cancels these steps. A frozen 4f shell overstates the lanthanides' contraction. In our r²SCAN tests against measured cells, insulators' volumes were typically 2% too large with Pr or Nd and 1 to 2% too small with Dy to Tm, against 0.5% too large with Y, La or Lu.", "The gap in r²SCAN is usually too narrow, but the 4f levels that are left out, above all Pr's and Tb's, can really lie inside a wide gap, and make the real one narrower still."], "values": {"formation_energy_eV_per_atom": -1.609, "energy_above_hull_meV_per_atom": 0, "band_gap_eV": 4.05, "gap_is_direct": false, "least_direct_gap_eV": 4.17, "density_g_per_cm3": 4.39, "volume_Å3_per_atom": 18.08, "magnetic_order_without_4f_moments": "none", "dimensions_of_bonding": 3, "is_polar": true, "nearest_neighbours_Å": {"N–H": 1.03, "Pr–N": 2.4, "H–Cl": 2.79}, "neighbours": {"Pr": "3 N at 2.40 Å and 4 Cl (3 at 3.06 and 1 at 3.14 Å)", "N": "1 H at 1.03 Å and 3 Pr at 2.40 Å", "H": "1 N at 1.03 Å, facing 3 Cl at 2.79 Å (N–H···Cl 123°)", "Cl": "3 H at 2.79 Å (bonded to other atoms) and 4 Pr (3 at 3.06 and 1 at 3.14 Å)"}, "lowest_mixture_of_other_formulas": [{"formula": "Pr2NCl3", "space_group": "Pbcn", "share_of_atoms": 0.5, "formation_energy_eV_per_atom": -2.411, "structure_is_by_analogy": true}, {"formula": "NH3", "space_group": "P2_13", "share_of_atoms": 0.333, "formation_energy_eV_per_atom": -0.34, "structure_is_from": "the Materials Project"}, {"formula": "PrN", "space_group": "Fm-3m", "share_of_atoms": 0.167, "formation_energy_eV_per_atom": -1.501, "structure_is_from": "the Materials Project"}], "energy_above_that_mixture_meV_per_atom": -40}, "structure": {"cell": {"a": 4.039, "c": 10.238}, "sites": [["Pr", "2b", "1/3", "2/3", 0], ["N", "2a", 0, 0, 0.0574], ["H", "2a", 0, 0, 0.1575], ["Cl", "2b", "1/3", "2/3", 0.3063]], "relaxed_in": "r²SCAN", "before_relaxation": {"source": "a calculated one, made by putting other elements into a structure from the Materials Project or the Crystallography Open Database and relaxing it with the learned potential PET-OMat", "space_group": "P6_3mc", "cell": {"a": 4.058, "c": 10.301}, "sites": [["Pr", "2b", "1/3", "2/3", 0], ["N", "2a", 0, 0, 0.0568], ["H", "2a", 0, 0, 0.1573], ["Cl", "2b", "1/3", "2/3", 0.308]]}}, "notes_on_the_results": {"notes": ["Through its 3 N and 4 Cl, Pr shares edges with 6 Pr, and corners with 6 Pr.", "The formation energy is relative to double hcp Pr, N₂ molecules, H₂ molecules and Cl₂ molecules.", "No moments survive from a start with parallel spins.", "The band gap is indirect, from M to Γ. The least direct gap lies at a point near k = (0.34, 0.33, 0). Here k is in the reciprocal axes of the conventional cell."]}, "run_times": {"relaxation_and_ground_state": ["The learned potential PET-OMat, first guess at the structure, which DFT may not use (8 atoms): 9 s on 4 vCPUs (Intel Xeon).", "Our DFT code, r²SCAN single point, 2 runs (8 atoms): 12 s (108 k-points, spin-polarised) and 16 s (324 k-points) on 4 vCPUs (Intel Xeon).", "Our DFT code, r²SCAN relaxation (8 atoms, 108 k-points, 7 steps): 14 s on 4 vCPUs (Intel Xeon).", "Our DFT code, r²SCAN single point with band energies, 2 runs (8 atoms, 108 k-points): 8 s (bands at 17 k-points) and 17 s (bands at 49 k-points) on 4 vCPUs (Intel Xeon).", "Together these used 5.1 vCPU-minutes."]}}